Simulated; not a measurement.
{"formula": "FeMoO4F", "space_group": "P4/nmm", "property": "magnetic ground state among collinear orders", "method": {"name": "r²SCAN+U (U = 2.5 eV on Fe and 2.7 eV on Mo)", "program": "dft", "known_error": "On oxides and halides with a U in our tests, it told rightly whether a magnet has a net moment or is an antiferromagnet in 158 of 184, missed measured ordered moments by 0.3 μB on average, and gave an order to 10 of 11 that really have none. Its competing phases and elements may have used one too. Put on one zero, their energies agreed within 0.13 meV per atom in nine of ten, but about one magnetic run in fifty ended in another state."}, "notes": ["The moments are spins alone, and a site's is that within a sphere whose radius is about 0.4 of its atom's shortest bond.", "In our tests on oxides, the gap in r²SCAN with a U missed measured ones by 0.5 eV on average, and was about as often too wide as too narrow."], "caution": "Some of these results are doubtful; see the notes after them.", "values": {"magnetic_order": "antiferromagnetic", "kind_of_order_is_decided_in_this_method": true, "net_moment_μB_per_formula_unit": 0.0, "site_moments_μB": {"Fe": [4.04, -4.04], "O": [0.06, -0.06]}, "list_of_orders": [{"order": "the ground state's order (spins opposed in all of the Fe–Fe pairs at 4.04 Å, half at 5.22 Å and all at 6.87 Å)", "energy_meV_per_magnetic_atom": -50}, {"order": "spins opposed in all of the Fe–Fe pairs at 4.04 Å, none at 5.22 Å and none at 6.87 Å", "energy_meV_per_magnetic_atom": -50}, {"order": "spins opposed in all of the Fe–Fe pairs at 4.04 Å, half at 5.22 Å and half at 6.87 Å", "energy_meV_per_magnetic_atom": -49}, {"order": "spins opposed in all of the Fe–Fe pairs at 4.04 Å, all at 5.22 Å and none at 6.87 Å", "energy_meV_per_magnetic_atom": -45}, {"order": "parallel spins", "energy_meV_per_magnetic_atom": 0}]}, "structure": {"origin_choice": 2, "cell": {"a": 6.872, "c": 4.021}, "sites": [["Fe", "2c", 0.25, 0.25, 0.26], ["Mo", "2a", 0.75, 0.25, 0], ["O", "8i", 0.25, 0.5373, 0.2455], ["F", "2c", 0.25, 0.25, 0.7497]], "relaxed_in": "r²SCAN+U (U = 2.5 eV on Fe and 2.7 eV on Mo)", "starting_structure": "a calculated one from the Open Quantum Materials Database"}, "ground_state": {"method": "r²SCAN+U", "program": "dft", "energy_above_hull_meV_per_atom": 10}, "notes_on_the_results": {"notes": ["By their coarse meshes of k-points, the list's energies can be several meV off.", "Spins are opposed in all of the Fe–Fe pairs at 4.02 Å and in half at 5.23 Å. The spins form (111) layers 1.6 Å apart, two up and two down. The pairs that F bridges at over 140° are Fe–F–Fe at 4.02 Å (180°), all opposed.", "This is the lowest state found from nine collinear starts. The list's distances and energies, per Fe, are from rougher runs with fewer k-points, on the structure relaxed from parallel spins. With the two compared states relaxed and with the full k-points, this state lies 51 meV per Fe below parallel spins. The list leaves out further states, from −6.7 up."]}}